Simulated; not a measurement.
{"subject": "A step of wet etching: the In–Sb bond of InCl₂(H₂O)–SbH₂, attacked in water by water, with 3 further water molecules", "context": "The cluster is a free molecule that stands for one site of InSb, with no lattice to hold it. A metal starts with at most four neighbours here, fewer than it has in many solids, and so may react far more easily than its film. Its levels include its uptake of water, which is taken to be fast, so they aren't like for like with a nonmetal's. It can take up only the case's own few waters, which it shares with any second metal, so it may still have too few. The etchant is met in rinses and every aqueous bath. Clusters and etchants are crossed systematically, so this needn't be a workable etch, and one step's rate isn't a film's etch rate.", "cluster_smiles": "[OH2]->[In:1]([Cl])([Cl])[SbH2:2]", "etchant_smiles": "[OH2:3]", "numbered_atoms": "1 is the centre, 2 leaves it, and 3 or an atom like it attacks. Protons on N, O, S and halogens are free to move, so the names are of the starting forms.", "total_charge": 0, "method": {"search": "A learned potential (OrbMol-v2), with a correction for the solvent that we fitted to DFT, searched at random for the complexes, intermediates and saddles, with protons passing directly or by way of the other molecules. It kept only paths on which the named etchant breaks the named bond, though a water may bind the centre too, and which leave the cluster's other bonds whole. So an attack by another of the molecules, on another bond or on a capping group may be faster. Most of that search ran on a quicker network that we taught to copy the potential, which then refined the lowest. A second search tried more of the waters on each metal, and other ways of sharing them and their protons, at the minima and saddles of the likelier paths, and a third did so again at those that then seemed to decide the barrier. DFT converged those that seemed clearly lower, and ωB97M-V chose among them. B3LYP-D4 binds each of a metal's ligands about 10 kJ/mol more weakly than ωB97M-V. That, and its liking for H₃O⁺, were then allowed for in choosing those forms, the paths and the side wells. All structures are closed shells, so no path by way of radicals, or of the solid's own electrons and holes, was searched.", "structures_and_vibrations": "B3LYP-D4 in PySCF, in a C-PCM continuum of water with SMD's radii (but at least 2 Å for metals), then converged the lowest candidates, followed each saddle downhill to both its ends by relaxations in short steps, and gave the vibrations, by differences of its forces. Its basis is def2-SVP on H to F, and def2-TZVP on heavier atoms without the main groups' f functions, with diffuse functions on N, chalcogens and halogens. Every structure, vibration and energy here is from DFT or beyond. ", "energies": "Final energies are single points by PySCF, in the def2-TZVPD basis with density fitting, in SMD's continuum of water at 25 °C, with SMD18's radii for Br and I and at least 2 Å for each metal. Elements past Kr have def2's scalar-relativistic core potentials, and there is no other relativity, no spin–orbit coupling and no counterpoise correction. The second continuum is C-PCM, with 1.2 times the van der Waals radii (1.32 Å for H, and at least 2.4 Å for metals) and no surface tensions. The values in a vacuum are on the same structures. There most ions with two or more negative charges don't bind their last electrons, which only the basis holds in. CCSD(T) is a composite estimate of its basis limit in a vacuum, with ωB97M-V's solvation energy added: Hartree–Fock in quadruple zeta, MP2's correlation extrapolated from triple and quadruple zeta (both by PySCF), and Psi4's DLPNO-CCSD(T) less its local MP2 in triple zeta, with its normal cut-offs, but for a tight one on pairs and looser ones on triples. The bases are jun-cc-pV(n+d)Z for H, B to F and Al to Cl, cc-pwCVnZ for the d block, and aug-cc-pwCVnZ less its highest diffuse shell for the heavier p block, with core potentials from Cu on. The d block's outer cores and the heavier p block's d shells are correlated, and other cores are frozen. On 14 small reactions of ours, the local approximation was 0.014 eV (0.6% of their mean size) from canonical CCSD(T) on average, and at most 0.04 eV (3%), and bound every complex a little too weakly.", "charges_and_bond_orders": "Charges, Wiberg's bond orders (both in intrinsic atomic orbitals) and frontier levels are ωB97M-V's in SMD. Atoms are numbered by their lines in that point's own structure, and angles are in degrees.", "free_energies": "A free energy adds to each method's energy the zero-point and thermal terms of a rigid rotor and harmonic oscillator, with Grimme's free-rotor entropy for soft modes, at 1 mol/L. Each state is the lowest arrangement that was found for it, with no symmetry number or entropy of conformers, so values are for one bond. Changes of conformer and of hydrogen bonds, the moves of protons away from an intermediate's centre or within the reactants' and products' complexes, and a metal's uptake of water are all taken to be fast.", "barriers_and_rates": "The barrier is the largest rise in free energy along the path, from the separate reactants, their complex, or any intermediate that is reached before that rise's top. B3LYP-D4, with estimated thermal terms, judges which minima off the path are so reached. But where such a minimum seemed deep enough to raise the barrier, and its way in lay within about 30 kJ/mol of that top, ωB97M-V at 25 °C settles it for all methods. Every method's barrier is along the path that is lowest by ωB97M-V, which needn't be its own lowest. Rates are Eyring's, with no tunnelling or recrossing. The continuum is that of pure water at 25 °C at every temperature, which is a rough stand-in for a hot or concentrated bath, and its own entropy is counted in the energy. Bringing molecules together costs a gas's entropy here, so a barrier from the separate reactants probably grows too fast with temperature, by roughly 15 kJ/mol in 100 K, and these rates give no reliable activation energy."}, "known_errors": "These calculations missed their check against measurements, in every method. On 31 measured rates of molecules in water, ωB97M-V's barriers are 13 kJ/mol (17%) off on average, which is over a hundredfold in rate. It orders 49 of 53 clearly different pairs of molecules' rates rightly, but its differences are about as far off as the measured ones are large. Against 19 etch rates of Si, Ge and their compounds, each taken as one site's barrier, it's 27 kJ/mol (30%) off, and orders only 16 of 21 clear pairs rightly, so it doesn't predict selectivities. Its 22 activation energies are 30 kJ/mol (51%) too low on average. No molecule tested an oxidation, fluoride's attack on Si, or any bond of Si or Ge but Si–O, and nothing tested HfO₂, ZrO₂, a low-k film or any III–V compound but AlN. For metals, ωB97M-V's barriers are 15 kJ/mol (29%) too low on average for eight exchanges on dissolved Al and Ga. Against nine etch rates of metals' oxides they are 44 (54%) too low, and order only 8 of 14 clear pairs rightly. In our own tests, three new searches in place of the one, with an earlier and less thorough way of following them up, moved 102 barriers by 4 kJ/mol (6%) on average, 13 of them by over 10, and by at most 26. Converging and vibrating the structures again in a triple-zeta basis on every atom moved 21 smaller cases' barriers by 1.2 kJ/mol (1.4%) on average, and by at most 4. The forces leave out the grid's response. Adding it, on a finer grid, moved 34 structures' free energies by 0.3 kJ/mol on average (0.4% of a typical barrier), and by at most 3.", "separate_reactants": {"about": "The zero of every level is the cluster alone at 1 mol/L, and the etchant together with its waters at 13.8 mol/L, which is pure water's 55.3 shared among such clusters, each in the continuum. Its metal has taken up no more water there, so the other levels include any that it then binds.", "cluster": {"centre": "In2", "centre's_charge": 0.97, "centre's_neighbours": [{"atoms": "In2–Sb5", "group": "SbH₂, which leaves", "length_ang": 2.784, "bond_order": 1.0, "charge": 0.18}, {"atoms": "In2–O1", "group": "OH₂", "length_ang": 2.32, "bond_order": 0.25, "charge": -0.72, "hydrogen_bonds_accepted": 0, "angle_from_the_leaving_atom": 109}, {"atoms": "In2–Cl3", "group": "Cl", "length_ang": 2.46, "bond_order": 0.66, "charge": -0.56, "hydrogen_bonds_accepted": 0, "angle_from_the_leaving_atom": 124}, {"atoms": "In2–Cl4", "group": "Cl", "length_ang": 2.456, "bond_order": 0.66, "charge": -0.56, "hydrogen_bonds_accepted": 0, "angle_from_the_leaving_atom": 125}], "highest_filled_eV": -8.753, "lowest_empty_eV": 0.06, "imaginary_modes_counted_as_real_per_cm": ["52i"]}, "etchant_with_its_waters": {"molecules": "4 H₂O", "highest_filled_eV": -11.552}}, "mechanism": "hydrolysis, in which the metal's uptake of water isn't counted as a step of its own", "lowest_path_found": [{"point": "the reactants' complex", "molecules": "InSbH₄OCl₂ + 4 H₂O", "free_energy_at_25_C_kJ_per_mol": {"ωB97M-V": 3.0, "PBE0-D3(BJ)": -2.8, "r²SCAN-D4": -2.2, "LC-ωPBE-D3(BJ)": 1.0, "ωB97M-V in C-PCM": 2.4}, "energy_without_thermal_terms_by_ωB97M-V_kJ_per_mol": -48.0, "centre": "In2", "centre's_charge": 0.95, "centre's_neighbours": [{"atoms": "In2–Sb5", "group": "SbH₂, which leaves", "length_ang": 2.785, "bond_order": 0.99, "charge": 0.17}, {"atoms": "In2–O1", "group": "OH₂", "length_ang": 2.229, "bond_order": 0.32, "charge": -0.77, "hydrogen_bonds_accepted": 0, "angle_from_the_leaving_atom": 112}, {"atoms": "In2–Cl3", "group": "Cl", "length_ang": 2.499, "bond_order": 0.6, "charge": -0.55, "hydrogen_bonds_accepted": 1, "angle_from_the_leaving_atom": 119}, {"atoms": "In2–Cl4", "group": "Cl", "length_ang": 2.454, "bond_order": 0.68, "charge": -0.55, "hydrogen_bonds_accepted": 0, "angle_from_the_leaving_atom": 126}], "imaginary_modes_counted_as_real_per_cm": ["65i", "11i"]}, {"point": "saddle 1", "what": "Between the two ends of its descents, H19 moves from O8 to Sb5.", "unstable_mode_per_cm": "520i", "that_mode_mostly_changes": ["O8–H19", "Sb5–H19"], "free_energy_at_25_C_kJ_per_mol": {"ωB97M-V": 123.1, "PBE0-D3(BJ)": 111.0, "r²SCAN-D4": 109.6, "LC-ωPBE-D3(BJ)": 100.7, "ωB97M-V in C-PCM": 134.5}, "energy_without_thermal_terms_by_ωB97M-V_kJ_per_mol": 83.0, "centre": "In2", "centre's_charge": 1.08, "centre's_neighbours": [{"atoms": "In2–Sb5", "group": "SbH₃, which leaves", "length_ang": 2.77, "bond_order": 0.81, "charge": 0.46}, {"atoms": "In2–O1", "group": "OH", "length_ang": 2.102, "bond_order": 0.46, "charge": -0.9, "hydrogen_bonds_accepted": 2, "angle_from_the_leaving_atom": 103}, {"atoms": "In2–Cl3", "group": "Cl", "length_ang": 2.437, "bond_order": 0.69, "charge": -0.53, "hydrogen_bonds_accepted": 0, "angle_from_the_leaving_atom": 118}, {"atoms": "In2–Cl4", "group": "Cl", "length_ang": 2.44, "bond_order": 0.68, "charge": -0.54, "hydrogen_bonds_accepted": 0, "angle_from_the_leaving_atom": 117}], "other_changing_bonds": [{"atoms": "Sb5–H19", "length_ang": 1.79, "bond_order": 0.77}, {"atoms": "O8–H19", "length_ang": 1.528, "bond_order": 0.19}]}, {"point": "intermediate 1", "what": "an intermediate with the bond whole, and no new group other than water on the metal", "molecules": "InSbH₈O₃Cl₂ + 2 H₂O", "free_energy_at_25_C_kJ_per_mol": {"ωB97M-V": 71.7, "PBE0-D3(BJ)": 84.9, "r²SCAN-D4": 67.7, "LC-ωPBE-D3(BJ)": 58.8, "ωB97M-V in C-PCM": 69.4}, "energy_without_thermal_terms_by_ωB97M-V_kJ_per_mol": 22.7, "centre": "In2", "centre's_charge": 1.18, "centre's_neighbours": [{"atoms": "In2–Sb5", "group": "SbH₃, which leaves", "length_ang": 3.014, "bond_order": 0.48, "charge": 0.53}, {"atoms": "In2–O1", "group": "OH₂", "length_ang": 2.289, "bond_order": 0.27, "charge": -0.74, "hydrogen_bonds_accepted": 0, "angle_from_the_leaving_atom": 170}, {"atoms": "In2–Cl3", "group": "Cl", "length_ang": 2.49, "bond_order": 0.62, "charge": -0.57, "hydrogen_bonds_accepted": 0, "angle_from_the_leaving_atom": 97}, {"atoms": "In2–Cl4", "group": "Cl", "length_ang": 2.483, "bond_order": 0.63, "charge": -0.56, "hydrogen_bonds_accepted": 0, "angle_from_the_leaving_atom": 93}, {"atoms": "In2–O7", "group": "OH₂", "length_ang": 2.336, "bond_order": 0.24, "charge": -0.74, "hydrogen_bonds_accepted": 0, "angle_from_the_leaving_atom": 87}, {"atoms": "In2–O9", "group": "OH", "length_ang": 2.138, "bond_order": 0.42, "charge": -0.9, "hydrogen_bonds_accepted": 2, "angle_from_the_leaving_atom": 89}]}, {"point": "saddle 2", "what": "Between the two ends of its descents, In2–Sb5 breaks.", "unstable_mode_per_cm": "30i", "that_mode_mostly_changes": ["In2–Sb5"], "free_energy_at_25_C_kJ_per_mol": {"ωB97M-V": 72.6, "PBE0-D3(BJ)": 88.4, "r²SCAN-D4": 70.4, "LC-ωPBE-D3(BJ)": 64.6, "ωB97M-V in C-PCM": 70.4}, "energy_without_thermal_terms_by_ωB97M-V_kJ_per_mol": 25.0, "centre": "In2", "centre's_charge": 1.26, "centre's_neighbours": [{"atoms": "In2–Sb5", "group": "SbH₃, which leaves", "length_ang": 3.494, "bond_order": 0.22, "charge": 0.41}, {"atoms": "In2–O1", "group": "OH", "length_ang": 2.102, "bond_order": 0.47, "charge": -0.9, "hydrogen_bonds_accepted": 2, "angle_from_the_leaving_atom": 80}, {"atoms": "In2–Cl3", "group": "Cl", "length_ang": 2.439, "bond_order": 0.67, "charge": -0.55, "hydrogen_bonds_accepted": 0, "angle_from_the_leaving_atom": 174}, {"atoms": "In2–Cl4", "group": "Cl", "length_ang": 2.434, "bond_order": 0.68, "charge": -0.52, "hydrogen_bonds_accepted": 0, "angle_from_the_leaving_atom": 77}, {"atoms": "In2–O7", "group": "OH₂", "length_ang": 2.296, "bond_order": 0.27, "charge": -0.74, "hydrogen_bonds_accepted": 0, "angle_from_the_leaving_atom": 88}, {"atoms": "In2–O9", "group": "OH₂", "length_ang": 2.298, "bond_order": 0.27, "charge": -0.73, "hydrogen_bonds_accepted": 0, "angle_from_the_leaving_atom": 80}]}, {"point": "the products' complex", "molecules": "InH₇O₄Cl₂ + SbH₃ + H₂O", "free_energy_at_25_C_kJ_per_mol": {"ωB97M-V": 56.8, "PBE0-D3(BJ)": 80.6, "r²SCAN-D4": 57.7, "LC-ωPBE-D3(BJ)": 52.8, "ωB97M-V in C-PCM": 52.2}, "energy_without_thermal_terms_by_ωB97M-V_kJ_per_mol": 19.2, "centre": "In2", "centre's_charge": 1.33, "centre's_neighbours": [{"atoms": "In2–Sb5", "group": "SbH₃, which leaves", "length_ang": 4.799, "bond_order": 0, "charge": 0.35}, {"atoms": "In2–O1", "group": "OH₂", "length_ang": 2.333, "bond_order": 0.23, "charge": -0.72, "hydrogen_bonds_accepted": 0}, {"atoms": "In2–Cl3", "group": "Cl", "length_ang": 2.479, "bond_order": 0.64, "charge": -0.57, "hydrogen_bonds_accepted": 0}, {"atoms": "In2–Cl4", "group": "Cl", "length_ang": 2.456, "bond_order": 0.65, "charge": -0.55, "hydrogen_bonds_accepted": 0}, {"atoms": "In2–O7", "group": "OH₂", "length_ang": 2.343, "bond_order": 0.23, "charge": -0.72, "hydrogen_bonds_accepted": 0}, {"atoms": "In2–O8", "group": "OH₂", "length_ang": 2.293, "bond_order": 0.27, "charge": -0.73, "hydrogen_bonds_accepted": 0}, {"atoms": "In2–O9", "group": "OH", "length_ang": 2.103, "bond_order": 0.48, "charge": -0.96, "hydrogen_bonds_accepted": 1}]}], "barrier": {"at_25_C_kJ_per_mol": {"ωB97M-V": 123.1, "PBE0-D3(BJ)": 113.8, "r²SCAN-D4": 111.8, "LC-ωPBE-D3(BJ)": 100.7, "ωB97M-V in C-PCM": 134.5}, "range_over_the_methods_kJ_per_mol": 33.8, "that_range_as_percent_of_ωB97M-V's_barrier": 27, "by_ωB97M-V_it_runs": "from the separate reactants to saddle 1", "its_parts_by_ωB97M-V_kJ_per_mol": {"energy_in_a_vacuum": 68.9, "the_continuum": 14.2, "zero_point_energy": -7.4, "thermal_enthalpy": -2.0, "minus_T_times_entropy": 49.5}, "the_same_rise_by_the_structures'_B3LYP-D4_kJ_per_mol": 116.0}, "rates": [{"celsius": 25, "barrier_by_ωB97M-V_kJ_per_mol": 123.1, "log10_of_the_rate_per_second_in_pure_water": {"ωB97M-V": -8.8, "PBE0-D3(BJ)": -7.1, "r²SCAN-D4": -6.8, "LC-ωPBE-D3(BJ)": -4.9, "ωB97M-V in C-PCM": -10.8}}, {"celsius": 80, "barrier_by_ωB97M-V_kJ_per_mol": 132.8, "log10_of_the_rate_per_second_in_pure_water": {"ωB97M-V": -6.8, "PBE0-D3(BJ)": -5.0, "r²SCAN-D4": -4.8, "LC-ωPBE-D3(BJ)": -3.5, "ωB97M-V in C-PCM": -8.5}}, {"celsius": 160, "barrier_by_ωB97M-V_kJ_per_mol": 147.0, "log10_of_the_rate_per_second_in_pure_water": {"ωB97M-V": -4.8, "PBE0-D3(BJ)": -3.3, "r²SCAN-D4": -3.1, "LC-ωPBE-D3(BJ)": -2.1, "ωB97M-V in C-PCM": -6.1}}], "net_reaction": {"about": "That bond's reaction with the neutral reagent, between separate molecules in the continuum with no explicit water, each at 1 mol/L but for water, which is pure. Against eight measured equilibria, ωB97M-V's net reactions are 28 kJ/mol (109%) too favourable for the four in which HF replaces a borate's OH, and 6 (47%) off on average for the rest.", "smiles": "O + [OH2]->[In]([Cl])([Cl])[SbH2] >> [OH][In](<-[OH2])([Cl])[Cl] + [SbH3]", "free_energy_at_25_C_kJ_per_mol": {"ωB97M-V": 65.5, "PBE0-D3(BJ)": 79.1, "r²SCAN-D4": 67.6, "LC-ωPBE-D3(BJ)": 59.5, "CCSD(T)": 64.9, "ωB97M-V in C-PCM": 66.0}, "energy_without_thermal_terms_by_ωB97M-V_kJ_per_mol": 87.7}, "starts_in_the_search": 9808, "series": ["InCl₂(H₂O) bound to an element of group V, in which what changes is the group that leaves", "InCl₂(H₂O)–SbH₂ with each etchant"], "structures_ang": {"the separate cluster": ["O 0.270 -1.469 0.713", "In 0.158 0.838 0.497", "Cl -1.489 1.176 2.294", "Cl 2.294 1.158 1.666", "Sb -0.308 1.463 -2.175", "H 0.198 -1.806 1.624", "H -0.432 -1.922 0.213", "H -1.553 0.276 -2.203", "H 0.862 0.286 -2.627"], "the reactants' complex": ["O -0.205 0.880 1.445", "In -2.245 0.695 0.567", "Cl -2.027 -1.598 -0.402", "Cl -3.372 0.195 2.689", "Sb -2.829 2.821 -1.133", "O 2.414 -2.048 0.171", "O 0.844 -1.404 2.305", "O 0.809 -0.875 -1.745", "O 1.124 1.682 -0.748", "H 1.411 -1.714 1.552", "H 0.386 1.198 0.705", "H -1.576 2.287 -2.185", "H -1.714 3.793 -0.255", "H 1.890 -1.699 -0.587", "H 2.509 -2.997 -0.002", "H 0.138 -2.065 2.378", "H 0.184 0.016 1.778", "H 0.876 -1.093 -2.688", "H -0.098 -1.131 -1.478", "H 1.049 0.820 -1.221", "H 0.432 2.237 -1.145"], "saddle 1": ["O -1.481 1.034 0.733", "In -1.108 -0.409 2.216", "Cl -3.291 -1.230 2.922", "Cl -0.238 0.830 4.130", "Sb 0.611 -2.187 0.968", "O -1.810 -0.159 -1.651", "O 2.293 0.868 -1.661", "O 0.640 -1.219 -2.178", "O 0.892 2.186 0.260", "H -2.176 1.656 0.999", "H -1.729 0.321 -0.779", "H 2.100 -2.156 1.755", "H 0.113 -3.766 1.275", "H -2.124 0.506 -2.281", "H 2.420 1.499 -2.386", "H 1.791 1.369 -0.965", "H -0.264 -0.818 -2.066", "H 1.265 -0.452 -2.070", "H 0.748 -1.825 -0.780", "H 1.351 2.168 1.113", "H -0.004 1.785 0.444"], "intermediate 1": ["O -1.744 0.273 2.084", "In -1.134 -0.418 -0.012", "Cl -3.146 0.599 -1.071", "Cl -2.113 -2.637 0.519", "Sb 0.122 -1.427 -2.559", "O -0.093 2.350 2.261", "O 0.775 -1.205 1.080", "O 2.512 0.359 -0.252", "O 0.059 1.348 -0.177", "H -1.579 -0.391 2.773", "H -1.190 1.071 2.326", "H 1.463 -2.460 -2.453", "H -0.762 -2.320 -3.699", "H 1.563 -0.787 0.635", "H 0.793 -0.293 -3.627", "H 0.888 -2.165 0.988", "H 0.028 2.123 1.292", "H -0.279 1.903 -0.896", "H 2.716 0.010 -1.133", "H -0.520 3.220 2.277", "H 1.645 0.850 -0.357"], "saddle 2": ["O 1.119 -0.255 -0.434", "In -0.303 -0.053 1.100", "Cl 1.182 -0.263 3.023", "Cl -2.523 0.221 2.059", "Sb -2.291 0.604 -1.698", "O 2.223 2.196 -0.333", "O -0.751 -2.286 0.803", "O 1.625 -2.891 -0.253", "O -0.093 2.232 0.997", "H 0.663 -0.209 -1.290", "H 1.618 -1.900 -0.367", "H -3.022 2.150 -1.618", "H -2.034 0.707 -3.388", "H -1.019 -2.758 1.609", "H -3.791 -0.202 -1.872", "H 0.095 -2.712 0.487", "H 1.979 1.233 -0.423", "H 0.772 2.413 0.528", "H 2.326 -3.071 0.393", "H 3.008 2.213 0.235", "H -0.785 2.630 0.442"], "the products' complex": ["O -1.492 0.177 3.015", "In -1.164 0.419 0.718", "Cl -3.357 1.531 0.403", "Cl -1.893 -1.911 0.446", "Sb 1.268 -3.031 -1.566", "O 1.340 2.338 -1.148", "O 0.945 -0.504 1.158", "O -0.570 0.515 -1.495", "O -0.061 2.171 1.090", "H -0.974 -0.547 3.407", "H -1.207 0.977 3.491", "H 2.351 -3.655 -2.743", "H 0.346 -4.477 -1.549", "H 1.640 0.172 1.102", "H 0.263 -2.337 -2.775", "H 1.215 -1.205 0.533", "H 1.206 3.186 -1.598", "H -0.668 2.918 1.202", "H -0.246 -0.323 -1.866", "H 0.871 2.421 -0.263", "H 0.187 1.166 -1.563"]}, "run_times": ["search by a learned potential (OrbMol-v2) plus a model of solvation, 5 runs (12 to 21 atoms): 147 to 1,109 s each on 16 vCPUs (AMD EPYC).", "convergence of saddles, with the descents to their ends, by B3LYP-D4 in C-PCM water, in PySCF, 3 runs (21 atoms): 505 to 1,007 s each on 8 vCPUs (AMD EPYC).", "relaxation of the lowest candidates by B3LYP-D4 in C-PCM water, in PySCF, 4 runs (21 atoms): 206 to 403 s each on 8 vCPUs (AMD EPYC, Intel Xeon).", "vibrations by B3LYP-D4 in C-PCM water, in PySCF, 6 runs (21 atoms): 582 to 794 s each on 16 vCPUs (AMD EPYC, Intel Xeon).", "def2-TZVPD single points in PySCF, in four functionals in SMD water, and in ωB97M-V also in C-PCM and a vacuum, 12 runs (3 to 21 atoms): 18 to 932 s each on 4 vCPUs (AMD EPYC, Intel Xeon).", "search by a learned potential (OrbMol-v2) plus a model of solvation, 4 runs (3 to 9 atoms): 10 to 184 s each on 4 vCPUs (AMD EPYC).", "relaxation of the lowest candidates by B3LYP-D4 in C-PCM water, in PySCF, 5 runs (3 to 12 atoms): 12 to 146 s each on 4 vCPUs (AMD EPYC, Intel Xeon).", "vibrations by B3LYP-D4 in C-PCM water, in PySCF, 5 runs (3 to 12 atoms): 7 to 235 s each on 4 vCPUs (AMD EPYC, Intel Xeon)."]}